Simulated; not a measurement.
{"material": "amorphous Ge₄₃Ag₁₉Te₃₈", "nominal_atomic_percent": {"Ag": 19.0, "Ge": 43.0, "Te": 38.0}, "how_its_cells_were_made": "The learned potential PET-MAD-S 1.6 cooled 6 melts of about 100 atoms (starting temperature 900 to 1100 K) at 7.3 to 8.6 K/ps, under 1 GPa and with its pressure corrected to DFT's, to 45% of their starting temperature, and then to 300 K in a few ps. VASP, in r²SCAN+rVV10 without spin, then relaxed each glass's atoms and volume at 0 K. The melts were cooled under a load, which was chosen to bring six trial glasses near their measured densities. So fast a quench leaves more disorder than a real glass has, and the composition may really crystallise or unmix.", "cell": "Number 4 of 6. One cell's values scatter about the glass's.", "atoms_in_the_cell": {"Ag": 20, "Ge": 44, "Te": 39}, "structure": {"method": "A learned potential's quench, last relaxed in r²SCAN+rVV10 by our DFT code.", "cubic_cell_side_angstrom": 14.079, "positions_angstrom": {"Ag": [[12.39, 8.26, 3.93], [1.55, 8.63, 11.19], [6.07, 11.64, 1.06], [0.71, 4.06, 10.04], [8.51, 5.38, 1.56], [9.85, 9.78, 0.14], [12.29, 8.6, 8.37], [11.21, 4.3, 12.84], [1.64, 11.57, 12.06], [0.18, 9.04, 1.72], [13.93, 12.0, 2.12], [6.06, 3.51, 6.83], [8.77, 10.93, 11.77], [6.23, 9.54, 2.86], [10.0, 3.85, 3.45], [4.23, 1.97, 5.24], [14.03, 7.64, 13.29], [8.58, 13.98, 11.89], [12.24, 13.85, 11.23], [6.83, 7.38, 0.4]], "Ge": [[4.81, 9.87, 7.37], [6.61, 1.74, 2.03], [2.31, 10.36, 7.74], [13.87, 4.77, 2.07], [4.19, 7.37, 7.37], [3.32, 13.36, 12.93], [9.38, 13.6, 8.61], [2.04, 9.59, 3.42], [11.38, 7.4, 10.42], [5.8, 10.8, 5.2], [1.14, 10.57, 5.56], [11.85, 11.95, 6.17], [6.89, 13.42, 2.77], [5.29, 2.11, 13.98], [8.52, 0.05, 4.6], [1.24, 2.67, 13.35], [12.18, 5.23, 7.54], [12.9, 9.67, 6.09], [8.88, 10.98, 3.3], [13.3, 13.92, 6.05], [0.48, 3.19, 6.16], [1.77, 11.04, 0.53], [3.27, 0.68, 10.94], [9.79, 8.24, 12.15], [13.97, 1.41, 7.89], [13.53, 4.88, 4.57], [4.35, 7.01, 1.24], [6.11, 3.09, 4.04], [4.54, 9.94, 11.16], [3.08, 5.19, 4.4], [10.34, 0.22, 2.31], [9.5, 12.68, 6.37], [3.86, 13.12, 9.12], [13.02, 3.19, 0.28], [4.18, 2.99, 10.68], [9.75, 7.92, 7.92], [6.74, 6.43, 9.75], [7.43, 2.52, 8.75], [9.91, 1.93, 8.88], [12.38, 13.03, 13.67], [12.36, 10.55, 0.37], [3.95, 3.13, 8.18], [8.35, 8.39, 10.0], [11.77, 2.71, 7.5]], "Te": [[10.47, 1.93, 11.41], [0.97, 8.25, 8.58], [9.69, 12.64, 0.13], [13.27, 10.16, 11.96], [6.57, 5.56, 3.47], [12.45, 6.9, 1.42], [6.59, 10.42, 9.4], [3.6, 11.65, 2.33], [2.62, 8.57, 13.8], [2.76, 4.58, 12.22], [11.11, 5.86, 5.01], [2.86, 1.07, 0.79], [6.74, 6.29, 7.1], [10.73, 11.81, 9.94], [4.24, 7.3, 10.19], [1.16, 13.02, 4.53], [4.14, 7.97, 3.74], [2.54, 4.98, 1.72], [8.86, 5.89, 12.97], [1.79, 2.52, 4.02], [8.77, 8.5, 2.36], [2.86, 0.87, 7.41], [8.4, 2.58, 5.44], [9.99, 5.46, 9.12], [6.92, 14.05, 9.43], [8.36, 10.34, 6.0], [13.15, 5.77, 11.47], [1.99, 4.78, 7.74], [5.82, 13.53, 5.27], [11.7, 11.03, 3.65], [0.69, 1.38, 11.09], [1.3, 12.19, 9.3], [6.45, 9.78, 13.09], [6.7, 3.87, 11.04], [11.64, 1.68, 5.03], [13.0, 0.79, 1.58], [9.13, 2.45, 1.2], [5.98, 13.62, 13.22], [1.0, 6.92, 5.0]]}}, "density": {"method": "The volume that VASP's r²SCAN+rVV10 gave after the learned potential's quench.", "known_error": "It was about 4% under the measured density in 32 chalcogenide glasses and films.", "g_per_cm3": 6.15}, "thermal_conductivity": {"method": "Calculated by the harmonic theory of Allen and Feldman, in r²SCAN+rVV10 without spin, by our plane-wave PAW DFT code. That relaxed the cell's atoms again at its volume, to 0.003 eV/Å, and found its force constants by perturbation theory, at 420 eV and Γ. They were interpolated to 4×4×4 wavevectors. The long-ranged forces of the Born charges are left out in this cell, where the filled and empty levels at that k-point, which may be a defect's, lie within 0.5 eV, and the levels there are smeared by 0.05 eV. A mode's diffusivity sums its couplings to the others by the heat flux, and we gave that sum's delta function a Gaussian's standard deviation of 0.33 meV, which is four spacings of the lower half of the modes. The modes have Bose–Einstein statistics, and the structure is frozen at every temperature. Anharmonicity, the long free paths of sound waves, any electrons' heat and a film's interfaces are left out.", "known_error": "It usually reads low, and it failed its check on changes. For about 35 chalcogenide glasses and films at room temperature, it gave a median of about 0.75 of the measured value, and 0.6 to 1.15 for eight in ten. Most bulk selenides read about 0.7, as did Ge₂Sb₂Te₅, the best-measured film, while one laboratory's films and two Te-rich glasses mostly read high. It followed the changes among bulk Ge–Ga–Se glasses, but among like tellurides it did worse than assuming none. Other temperatures are unchecked, and many such glasses soften or crystallise below 600 K.", "at_300_k_w_per_m_k": 0.181, "along_x_y_and_z_at_300_k_w_per_m_k": [0.18, 0.173, 0.189], "by_temperature_w_per_m_k": {"100 K": 0.167, "150 K": 0.175, "200 K": 0.178, "250 K": 0.18, "300 K": 0.181, "400 K": 0.181, "500 K": 0.182, "600 K": 0.182}}, "run_times": ["r²SCAN+rVV10 relaxation, perturbation theory and Allen–Feldman sums in our DFT code (103 atoms): 2,856 s on 16 vCPUs (AMD EPYC)."]}